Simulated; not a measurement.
{"formula": "NbCr2", "space_group": "Fd-3m", "property": "the elastic constants, and the bulk, shear and Young's moduli", "method": {"name": "small strains, starting from the crystal as relaxed in revTPSS", "program": "VASP 6.6.1", "run_in": "revTPSS", "as_run": ["VASP strained the relaxed crystal, in revTPSS."], "in_general": "The cell is strained slightly along each independent direction, its atoms are relaxed, and the elastic constants are read from the stresses, in the ground state's own method and magnetic order. The moduli are Hill's means for a dense polycrystal at 0 K. They say how a perfect crystal gives at first, and nothing of when it yields or breaks. Our DFT code, VASP or ABINIT gives the forces and stresses, and our own scripts fit the constants to them. Outside our DFT code they also relax the atoms, and they correct VASP's stress for its cutoff."}, "notes": ["VASP strained the relaxed crystal, in revTPSS."], "structure": {"origin_choice": 2, "cell": {"a": 6.89}, "sites": [["Nb", "8a", 0.125, 0.125, 0.125], ["Cr", "16d", 0.5, 0.5, 0.5]], "relaxed_in": "revTPSS", "starting_structure": "a measured one from the Crystallography Open Database"}, "values": {"bulk_modulus_in_GPa": 249, "shear_modulus_in_GPa": 67, "Young's_modulus_in_GPa": 185}, "notes_on_the_results": {"notes": ["Elastic constants in GPa (atoms relaxed under strains of about 2%): C₁₁ = 324, C₁₂ = 211, C₄₄ = 75.4.", "A polycrystal, by Hill's mean: bulk modulus 249 GPa, shear modulus 67.1 GPa, Young's modulus 185 GPa, Poisson's ratio 0.38."]}, "run_times": {"this_calculation": ["The learned potential PET-OMat, finite-difference Hessian to precondition DFT's relaxation, 2 runs (6 atoms): 9 s each on 4 vCPUs (AMD EPYC).", "VASP, revTPSS relaxation in a fixed cell for the elastic constants, 2 runs (6 atoms, 14×14×14 k-mesh, 2 steps): 17 to 20 min each on 16 vCPUs (AMD EPYC).", "Together these used 9.7 vCPU-hours."]}}